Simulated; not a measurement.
{"formula": "CdNi2F6", "space_group": "P4_2/mnm", "property": "band gap", "method": {"name": "HSE06, without phonons or spin–orbit coupling", "program": "dft", "known_error": "In our tests on 44 magnetic insulators of 3d metals, HSE06 missed the measured gap, mostly an edge of absorption, by 0.7 eV on average, and was usually too wide."}, "notes": ["Excitations within a partly filled d shell can absorb light far below this gap.", "The remaining notes are on the crystal's structure and ground state.", "r²SCAN+U can choose the wrong magnetic order, or give one to a crystal that really has none."], "values": {"band_gap_eV": 5.34, "gap_type": "direct", "valence_top_at": "Γ", "conduction_bottom_at": "Γ", "least_direct_gap_eV": 5.34, "sizes_of_the_largest_moments_within_atomic_spheres_μB": {"Ni": 1.76}}, "structure": {"cell": {"a": 4.822, "c": 9.609}, "sites": [["Cd", "2a", 0, 0, 0], ["Ni", "4e", 0, 0, 0.3323], ["F", "4f", 0.3203, 0.3203, 0], ["F", "8j", 0.2947, 0.2947, 0.3195]], "relaxed_in": "r²SCAN+U (U = 2.4 eV on Ni)", "starting_structure": "a calculated one from the Alexandria database"}, "ground_state": {"method": "r²SCAN+U", "program": "dft", "energy_above_hull_meV_per_atom": 31, "band_gap_eV": 4.27, "magnetic_order": "antiferromagnetic"}, "run_times": {"this_property": ["HSE06 single point (18 atoms, 32 k-points, spin-polarised): 42 s on 16 vCPUs (Intel Xeon)."]}}